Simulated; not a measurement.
{"formula": "ZnMn2O4", "space_group": "I4_1/a", "property": "magnetic ordering temperature, exchange couplings and magnons", "method": {"name": "r²SCAN+U (U = 1.7 eV on Mn) fit to collinear orders' energies, with a classical Monte Carlo", "program": "The DFT code and UppASD 6.0.2", "known_error": "On oxides and fluorides with a U it was mostly too low, and came within a quarter of the measured ordering temperature for 7 of 9 in our first test but only 1 of 11 in a second, where it gave 0.1 to 2 times the measured one, and it was far too high for a ferromagnetic iodide."}, "notes": ["The couplings are from the energies of collinear orders, with the relaxed crystal held. 21 runs were made, in cells of up to 28 atoms. The k-meshes have 32 to 64 points.", "The magnons are from linear spin-wave theory without anisotropy.", "The Curie–Weiss temperature is much rougher than an ordering temperature, and can have the wrong sign where couplings compete.", "A coupling's neighbours are the number of such pairs that an atom of its first site has, on average.", "With the same couplings, quantum spins S would have mean-field and Curie–Weiss temperatures (S + 1)/S times as large as these classical ones.", "With a U the couplings and magnons may still be too strong. Classical spins order too low, which can hide that in the temperature.", "The remaining notes are on the crystal's structure and ground state.", "A real form can lie above another if it is made at high pressure or temperature. DFT can also misrank two forms, as r²SCAN puts rutile above anatase, and hcp Co above bcc.", "In our tests on oxides, the gap in r²SCAN with a U missed measured ones by 0.5 eV on average, and was about as often too wide as too narrow.", "r²SCAN+U can choose the wrong magnetic order, or give one to a crystal that really has none."], "structure": {"origin_choice": 2, "cell": {"a": 6.097, "c": 8.07}, "sites": [["Zn", "4a", 0, 0.25, 0.125], ["Mn", "8d", 0, 0, 0.5], ["O", "16f", 0.025, 0.0162, 0.7359]], "relaxed_in": "r²SCAN+U (U = 1.7 eV on Mn)", "starting_structure": "a calculated one from the Materials Project"}, "values": {"neel_temperature_K": 92, "mean_field_temperature_K": 129, "curie_weiss_temperature_K": -61, "model_keeps_the_order": true, "magnon_bandwidth_meV": 20, "fastest_magnon_speed_km_per_s": 4.8, "mean_spins_with_what_they_induce_μB": {"Mn": 4.0}, "chief_couplings": [{"pair": "Mn–Mn", "distance_Å": 2.95, "neighbours": 4, "spins": "opposed", "J_meV": -6.32}, {"pair": "Mn–Mn", "distance_Å": 3.05, "neighbours": 2, "spins": "parallel", "J_meV": 1.34}, {"pair": "Mn–Mn", "distance_Å": 5.06, "neighbours": 4, "spins": "parallel", "J_meV": 0.4}, {"pair": "Mn–Mn", "distance_Å": 5.23, "neighbours": 4, "spins": "opposed", "J_meV": -0.08}, {"pair": "Mn–Mn", "distance_Å": 5.23, "neighbours": 4, "spins": "opposed", "J_meV": 0.08}, {"pair": "Mn–Mn", "distance_Å": 5.91, "neighbours": 2, "spins": "parallel", "J_meV": 1.91}, {"pair": "Mn–Mn", "distance_Å": 5.91, "neighbours": 2, "spins": "parallel", "J_meV": 0.51}, {"pair": "Mn–Mn", "distance_Å": 5.91, "neighbours": 2, "spins": "parallel", "J_meV": -0.43}, {"pair": "Mn–Mn", "distance_Å": 5.91, "neighbours": 2, "spins": "parallel", "J_meV": -0.22}, {"pair": "Mn–Mn", "distance_Å": 6.1, "neighbours": 2, "spins": "parallel", "J_meV": 0.31}, {"pair": "Mn–Mn", "distance_Å": 6.1, "neighbours": 2, "spins": "parallel", "J_meV": 0.19}, {"pair": "Mn–Mn", "distance_Å": 6.43, "neighbours": 4, "spins": "opposed", "J_meV": 0.18}]}, "measured": ["The measured magnetic order is antiferromagnetic, two-dimensional, with k = (0.526, 1, 0), down to 0.3 K, by neutron diffraction, on a single crystal and a powder, for the crystal whose published structure has space group I4_1/amd (Disseler et al., Scientific Reports, 2015).", "The measured Néel temperature is 64.5 K, for two-dimensional order, by neutron diffraction, on a single crystal, for the crystal whose published structure has space group I4_1/amd (Disseler et al., Scientific Reports, 2015).", "A real order can be non-collinear, or repeat over a longer distance than any of the few arrangements that are calculated.", "Measured on ZnMn2O4 (hausmannite type, tetragonal, I41/amd): Curie-Weiss temperature -500 K.", "Measured on ZnMn2O4 (I41/amd): Curie-Weiss temperature -450 K.", "Measured on ZnMn2O4 (I41/amd): Curie-Weiss temperature -570 K."], "ground_state": {"method": "r²SCAN+U", "program": "dft", "energy_above_hull_meV_per_atom": 19, "magnetic_order": "antiferromagnetic"}, "notes_on_the_results": {"notes": ["They are fitted to E = −Σ J e·e over pairs of unit vectors, so a positive J favours parallel spins. There are 13 couplings, out to 6.8 Å, which take in those of longer bonds. Of the couplings, 1 is too small to tell from none, and taken as none. The fit has no separate term for 2 bonds within that reach, the shortest at 6.77 Å, so their couplings are either missing or taken in by others. The fit misses the energies by 0.04 meV per spin, where those energies span 25 meV per spin.", "All of one atom's couplings add up to: Mn +33.4 meV. In such a sum each counts as positive where it favours this order. In the model, parallel spins lie 25 meV per spin above this order, with the structure held.", "In the model this order is stable against every small turn, so no spiral, canting or other order lies lower.", "The remaining notes are on the crystal's structure and ground state.", "The crystal lies 19 meV per atom above another structure of this formula, a measured one (COD 9012842) in space group I4_1/amd."]}, "run_times": {"this_property": ["r²SCAN+U single point, 6 runs (spin-polarised): from 15 s (14 atoms, 4×4×4 k-mesh) to 31 s (28 atoms, 36 k-points) on 4 vCPUs (AMD EPYC), summing to 2.3 min.", "r²SCAN+U single point, 15 runs (28 atoms, 32 k-points, spin-polarised): 12 to 22 s each on 16 vCPUs (AMD EPYC), summing to 4.4 min.", "UppASD, classical Heisenberg Monte Carlo temperature scan with the model's ground state and spin waves (4 spins and 68 couplings per cell, supercells of some thousands of spins): 31 s on 16 vCPUs (AMD EPYC).", "Together these used 88 vCPU-minutes."]}}